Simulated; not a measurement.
{"formula": "Mg2NiGa2", "space_group": "C2/m", "property": "optical response and colour of a metal", "method": {"name": "r²SCAN", "program": "dft", "known_error": "In our tests on 21 metals, its reflectance near 633 nm missed the measured one by 4 percentage points in the median, but by 19 to 28 in copper, TiN and AuAl₂, and in an earlier test by 38 in VN."}, "notes": ["The spectrum is that of independent particles, without local fields or spin–orbit coupling. The free electrons' damping isn't calculated, but taken as 0.1 eV. The transitions between bands are smeared by 0.1 eV, and their lifetimes, which would smooth peaks and dips, are left out.", "A reflectance is a flat surface's at normal incidence, and the colour is that of its mirror reflection in daylight. They and ε are means over polarisations. The film is free-standing and has that mean ε, and the sunlight is AM1.5G. The sphere is far smaller than the wavelength, and a value for a range is a mean over photon energy. The dip is the lowest clear local minimum from 390 to 750 nm, and its place is only rough.", "The lowest plasmon is taken as the first energy at which ε₁ rises through zero with an ε₂ under 2, or under 5 if that zero is sharp. The strongest peak of energy loss can lie far higher. Over 8 eV ε₁ often grazes zero, so the plasmon can be many eV wide, and another zero could have counted. Its energy hasn't been tested against measurement."], "values": {"unscreened_plasma_energy_of_free_electrons_eV": 6.04, "least_unscreened_plasma_energy_over_polarisations_eV": 4.89, "polarisation_of_plasmon_and_onset": "in the direction in which the crystal conducts best", "lowest_plasmon_eV": 13.81, "interband_onset_eV": null, "reflectance_percent": {"450 nm": 56, "550 nm": 57, "633 nm": 64, "650 nm": 65}, "permittivity_at_633_nm": {"ε1": -8.6, "ε2": 16}, "dip_in_reflectance": {"wavelength_nm": 490, "reflectance_percent": 53}, "interband_ε2": {"0.5 eV": 67, "0.75 eV": 39, "1 eV": 34, "1.25 eV": 25, "1.5 eV": 20, "2 eV": 15, "3 eV": 17, "5 eV": 4.7}, "plasmonic_quality_−ε1/ε2_at_633_nm": 0.56, "colour_CIELAB": {"L*": 80, "a*": 4, "b*": 2, "C*": 5}, "sunlight_absorbed_by_an_opaque_piece_percent": 31, "daylight_through_a_10_nm_film_percent": 27, "width_of_hyperbolic_range_eV": 0.0, "absorption_of_a_small_sphere_in_water_um2_per_um3": {"400 to 700 nm": 15, "700 to 1350 nm": 4.1}, "mean_interband_ε2_from_800_to_2500_nm": 34}, "structure": {"cell": {"a": 9.63, "b": 4.07, "c": 9.702, "beta": 116.46}, "sites": [["Mg", "4i", -0.0005, 0, 0.1678], ["Mg", "4i", 0.1894, 0, 0.614], ["Ni", "4i", 0.282, 0, 0.1557], ["Ga", "4i", 0.3439, 0, 0.9392], ["Ga", "4i", 0.4798, 0, 0.6194]], "relaxed_in": "r²SCAN", "starting_structure": "a calculated one from the Alexandria database"}, "ground_state": {"method": "r²SCAN", "program": "dft", "energy_above_hull_meV_per_atom": 48, "magnetic_order": "none"}, "notes_on_the_results": {"notes": ["The free electrons' plasma energy is 6.04 eV (6.9 along b, 6.1 nearly perpendicular to the ab plane and 4.9 at 9° from a). The plasmon is given for light polarised in the direction in which the crystal conducts best. That polarisation's ε₁ first rises through zero at 2.77 eV, but with an ε₂ of 13 that is too damped to count as a plasmon. The lowest zero that is sharp, or has little loss, is the plasmon at 13.81 eV.", "For light polarised in the direction in which the crystal conducts best, the ε₂ of the transitions between bands is already over 1 at 0.3 eV, the lowest energy that is looked at, so no onset is given. A clear window, in which it stays under 1 just above the plasmon, is looked for only where the plasmon lies under 5 eV.", "At 633 nm, by axis, ε is −13 + 17i at 38° from c, −9.5 + 12i along b and −3.6 + 18i at 12° from a. Depending on the polarisation, the reflectance runs from 56 to 69%, a contrast of 13 points.", "The absorption of a small sphere of it in water has no strong, clear peak between 0.5 and 5 eV, but rises to 105 μm² per μm³ by 5 eV. The sphere's plasmon needs ε₁ near −3.5 and a small ε₂.", "From 2.77 eV to 2.96 eV, ε₁ is negative for one polarisation and positive for another. But to count as hyperbolic it has to be larger in size than ε₂ in both, and no such range is 0.05 eV wide. Within that stretch it comes nearest at 2.88 eV, where ε is −12 + 18i at 4° from c and 0.92 + 15i along b."]}, "run_times": {"this_property": ["r²SCAN single point with independent-particle optics (10 atoms, 450 k-points, 127 bands, k·p interpolation between the k-points): 70 s on 16 vCPUs (AMD EPYC)."]}}